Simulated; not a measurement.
{"formula": "Cu5Sc5O13", "space_group": "P1", "property": "pair of antisites", "of": {"defect": "Cu and Sc on each other's sites", "charge": 0}, "method": {"name": "r²SCAN supercell, relaxed in a fixed cell", "program": "dft", "known_error": "It wasn't checked against measurement; in our tests larger cells changed it by up to 0.52 eV, and may change it by more where the two atoms aren't neighbours or leave their sites."}, "notes": ["Two nearby atoms of unlike elements, from among Cu and Sc, were exchanged in a ferrimagnetic supercell of 115 atoms that repeats every 11.6 Å, and all atoms were relaxed in the fixed cell.", "Only the neutral defect was calculated, though in a crystal with a gap a charged one may cost less.", "An element's sites are numbered in the order in which the structure lists them.", "The remaining notes are on the crystal's structure and ground state.", "r²SCAN can choose the wrong magnetic order, or give one to a crystal that really has none."], "caution": "The crystal's structure or ground state is in some doubt; see the notes after the results.", "structure": {"cell": {"a": 5.748, "b": 5.948, "c": 8.702, "alpha": 71.32, "beta": 70.71, "gamma": 81.2}, "sites": [["Cu", "1a", 0, 0, 0], ["Cu", "1a", 0.16, 1.0007, 0.6283], ["Cu", "1a", 0.3537, 0.0085, 0.2411], ["Cu", "1a", 0.5577, 1, 0.8449], ["Cu", "1a", 0.7501, 0.0157, 0.4428], ["Sc", "1a", 0.0619, 0.5141, 0.3305], ["Sc", "1a", 0.2613, 0.4582, 0.9442], ["Sc", "1a", 0.4607, 0.5545, 0.524], ["Sc", "1a", 0.6643, 0.5118, 0.1282], ["Sc", "1a", 0.8616, 0.4602, 0.7379], ["O", "1a", 0.1625, 0.67, 0.7115], ["O", "1a", 0.1643, 0.3328, 0.5536], ["O", "1a", 0.2903, 0.0557, 0.0381], ["O", "1a", 0.3415, 0.3321, 0.1846], ["O", "1a", 0.3866, 0.6872, 0.2847], ["O", "1a", 0.4232, 0.9568, 0.446], ["O", "1a", 0.5272, 0.3358, 0.7482], ["O", "1a", 0.5726, 0.6648, 0.8963], ["O", "1a", 0.7424, 0.3426, 0.3713], ["O", "1a", 0.813, 0.6899, 0.4996], ["O", "1a", 0.8956, 0.0486, 0.8035], ["O", "1a", 0.9147, 0.3235, 0.979], ["O", "1a", 0.9911, 0.6703, 0.0928]], "relaxed_in": "r²SCAN", "starting_structure": "a calculated one from the Materials Project"}, "values": {"energy_to_exchange_two_nearby_atoms_eV": 1.54}, "ground_state": {"method": "r²SCAN", "program": "dft", "energy_above_hull_meV_per_atom": 59, "magnetic_order": "ferrimagnetic"}, "notes_on_the_results": {"notes": ["The cheapest pair is Cu4–Sc4 (3.28 Å), whose exchange takes 1.54 eV.", "The mean distance to the atoms that were nearest to each site goes from 1.91 to 1.97 Å with Sc on Cu4's site (4 O) and from 2.12 to 2.17 Å with Cu on Sc4's site (6 O, which end at 1.96 to 2.66 Å). Those atoms are each site's nearest before the swap, and needn't be so afterwards. The only distance that shortens by 0.4 Å or more, to under 3.6 Å, is O–Sc, from 3.77 to 3.34 Å.", "The exchanged atoms' moments: Cu −0.6 μB, against −0.5 on its own site. Each is counted in a sphere whose size follows the atom's shortest bond, so part of a change can come from that. The crystal's gap in r²SCAN is 0.24 eV, and the swap leaves 1.0 empty states in it, about 0.1 eV above the valence band.", "A learned potential (PET-OMat) gave DFT its first guesses, and found no other low minimum by pushing the atoms around this pair, leaving aside any in which it goes back. Also relaxed: Cu4–Sc1 (4.59 Å), 0.18 eV higher; Cu4–Sc1 (4.81 Å), 0.27 eV higher; Cu1–Sc4 (3.41 Å), 0.38 eV higher; Cu4–Sc3 (3.68 Å), 0.42 eV higher; Cu1–Sc4 (3.63 Å), 0.45 eV higher; Cu1–Sc1 (3.43 Å), 0.55 eV higher; Cu4–Sc2 (3.19 Å), 0.61 eV higher; Cu4–Sc5 (3.19 Å), 0.61 eV higher; Cu4–Sc2 (3.60 Å), 0.71 eV higher; Cu4–Sc5 (3.65 Å), 0.76 eV higher; Cu2–Sc4 (4.74 Å), 0.78 eV higher; Cu2–Sc1 (3.42 Å), 0.78 eV higher; and 11 more. Further pairs were relaxed only with that potential, which puts Cu5–Sc3 (3.55 Å), Cu3–Sc1 (3.40 Å), Cu3–Sc4 (3.46 Å) and 12 more higher, though it can misrank them.", "The remaining notes are on the crystal's structure and ground state.", "Without a U, the gap in r²SCAN of a compound with moments on an open d shell can be several times too narrow."]}, "run_times": {"this_property": ["The learned potential PET-OMat, relaxations of a supercell with an antisite pair (115 atoms, 39 defect positions): 2.6 min on 16 vCPUs (Intel Xeon).", "r²SCAN relaxation in a fixed cell, 35 runs (115 atoms, 8 k-points, spin-polarised): from 2.0 min (6 steps) to 9.3 min (7 steps) on 16 vCPUs, summing to 2.4 h.", "r²SCAN single point, 85 runs (spin-polarised): from 18 s (23 atoms, 40 k-points) to 6.0 min (115 atoms, 36 k-points) on 16 vCPUs, summing to 3.3 h.", "Together these used 92 vCPU-hours.", "Its runs, timed or not, include those on the perfect crystal."]}}